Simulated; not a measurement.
{"film": "amorphous InGaZnO₄ of low density (5.53 g/cm³)", "defect": "one Cl in place of an O", "series": "Cl atoms in place of O in amorphous InGaZnO₄ of low density (5.53 g/cm³), from site to site", "method": "Plane-wave PAW DFT in our DFT code, at the one k-point (¼, ¼, ¼) and at the film's own fixed lattice. r²SCAN found the structures, with the middle of a smooth cutoff at 330 eV in the searches and then at 540 eV. HSE06, DD-PBE0 and HISS are single points at those structures, at 510 eV. DD-PBE0 has 1/ε∞ = 0.292 of exact exchange, by the film's calculated ε∞, and HISS is a double range-separated hybrid. An even number of electrons was relaxed without spin, and then tested for a lower magnetic state in r²SCAN, but not in the hybrids. \"HSE06, relaxed\" is no single point, but has each structure converged again in HSE06. At each charge DFT relaxed starting structures about the site. Where a first round of those gave a form of the wanted sort, with an even number of electrons, a learned potential proposed more. The lowest form of that sort was taken, which needn't be the lowest in the cell. Where hops were searched, it then settled, step by step, into any lower minimum that it reaches with its charge kept, either over less than 0.2 eV or, if that minimum is no hop away, by a way no higher than its lowest hop. The film wasn't annealed about it. At +1 it's the ion Cl⁻ at the chosen O's site, or within 2.5 Å of it. At −1, r²SCAN searched for a form that traps two further electrons on metals, of which one lies within 4.2 Å of that site or of the ion. Where there is none, or the level (+1/−1) lies over the conduction edge, it's a shallow donor as far as this search shows, and any such trap is at most metastable. Its starts had the ion at or beside its site, so that form and level are for an ion that has had no time to diffuse away. Parting into a neutral vacancy and a distant ion is often lower, and is estimated apart, where both were calculated. That adds the vacancy's formation energy to that of the added ion that is its cell's lowest in r²SCAN, with no interaction or barrier. Charge 0 wasn't searched, since all three traps of one electron that we tested gave it to the band in a larger cell. A formation energy has the Fermi level at the same method's conduction edge, counts Cl from ½Cl₂ and O from ½O₂ at rest, and has Kumagai and Oba's correction for a charge's images. A level (q/q′) is the Fermi level at which those charges' lowest forms tie. Unless they say otherwise, levels are counted from the same method's conduction edge in the perfect cell, with its atoms at rest, so a positive one is in the band. The valence edge is that cell's highest filled level, and a level under it means that the holes would rather be in the band. Two charges' forms may lie at different places, and what is calculated from both then includes the energy of that move. The edges are from a 2×2×2 mesh through Γ. Electrons that spread over more than a quarter of the atoms are the band's, and give no value. Atoms' charges and spins, lengths and harmonic wavenumbers are r²SCAN's, the last with all but the defect's own atoms held. A free energy adds the ideal gases, those atoms' modes and an O₂'s spin states, less the chosen O's three modes for each O of the film that those atoms include or replace, and no other change in the film's vibrations or edges. To see whether the glass itself had relaxed, each of r²SCAN's forms was undone and relaxed, which can miss a gain. A form one hop away wasn't, and may include one. It's the end of a hop that was recorded, and others may end lower. In, Ga and Zn count as bonded to O, F or N within 2.65, 2.35 and 2.5 Å, and to Cl within 0.35 more. Two anions are bonded within 2.1 Å, or 2.3 with Cl. A metal's count of O leaves out an added O₂. Its bond to O is broken or made if it passes that length by 0.15 Å on both sides. Coordinates are in Å from the middle of the defect's anions, or from the O that has most of a lone hole, as are a form's distances to the chosen site and to other forms. The film's change leaves out any atom that is added or taken out, with its bonds.", "film's_making": "The film is modelled by 8 cubic, periodic and stoichiometric cells of 168 atoms, with no surface and no hydrogen of their own. A learned potential cooled each from a melt, at 10 K/ps from 1,900 to 700 K, in a swollen box that it then released, which left it less dense, with wider voids. r²SCAN relaxed the cells to zero pressure, though a cube keeps a shear stress of about 1 GPa, and aged them: it put a vacancy (neutral, and +2) or a proton at each O, or a hydride beside each metal atom, relaxed, undid that and relaxed again, and kept any form that was over 0.04 eV lower with no O–O or metal–metal bond. A wider search can still find lower ones. A sputtered or ALD film isn't made so, and its structure may differ.", "known_errors": "At 30 sites of ten such defects in three compositions, r²SCAN's search was repeated with up to twice the starts and other random shakes. Of their 55 forms, 51 kept their energy within 0.05 eV. The other four differed by 0.3 to 0.5 eV (20 to 35% of r²SCAN's mean gap), two each way, so a search can miss a lower form. The two that fell were among the five traps beside F or Cl, so the level (+1/−1) may well be too high, there by 0.15 eV. In cells four times as large, relaxed again in r²SCAN at the lower cutoff and with no new search, 55 formation energies moved by 0.13 eV, and 39 levels by 0.12 (root mean squares; both about 9% of that gap). Those of charged added O, of two holes and of two trapped electrons moved by up to 0.5. At the same structures, 16 r²SCAN levels differed in VASP by 0.04 eV, and 47 formation energies by 0.08 (root mean squares; 3 and 6% of that gap). At 15 sites this defect's formation energy at +1 was higher there, by 0.13 eV (9%) on average, for a reason that we haven't traced. From each method's conduction edge, 27 two-electron levels of added O, and of N, F or Cl in an O's place, lay on average 0.60 eV higher in r²SCAN than in the RPA with G₀W₀'s edge, and 0.42 higher in HSE06 (20 and 14% of G₀W₀'s gap). DD-PBE0's and HISS's differed from the RPA's by 2 and 4% of it (root mean squares).", "lab_check": "No energy or level of this defect in an amorphous film was compared with a measurement, so those and their trends with composition are unchecked. In crystals, the enthalpies of making ZnCl₂, GaCl₃ and InCl₃ from their metals' oxides and Cl₂, with O₂ given off, were compared with measured ones, at 298 K and with r²SCAN's harmonic modes. HSE06's were 0.06 eV off for each Cl (a root mean square; 25% of these small enthalpies), within our bar of 0.2 eV, r²SCAN's 28%, DD-PBE0's 24% and HISS's 9%. HSE06's changes between metals were off by 12% of the measured changes, within our bar of 50%. None has dispersion, which would lower these open crystals, so errors may cancel there. HSE06's gap of amorphous InGaZnO₄ is 21% under measured ones, and DD-PBE0's and HISS's are 8 to 9% over.", "cell": {"atoms": "In24 Ga24 Zn24 O96", "side_Å": 13.11, "film's_density_g/cm³": 5.53}, "site": "cell 1, site 111 (InGa2), an O that was chosen at random, apart from its cell's others", "that_O_in_the_perfect_film": {"its_metals_(and_how_many_O_each_has)": "Ga at 1.81 Å (4 O), Ga at 1.90 Å (4 O), In at 2.14 Å (6 O)", "Bader_charge_e": -1.31, "electron's_potential_energy_over_the_mean_at_O_eV": 0.33, "atoms_within_3.5_Å_of_it_xyz": "O 0.00 0.00 0.00; Ga 0.52 -1.62 0.62; Ga 1.00 1.61 0.01; In -0.69 0.15 -2.02; O 0.17 2.05 -1.60; O 1.14 -1.27 -2.22; O -0.39 -1.77 2.24; O 2.79 0.93 -0.06; O 0.50 2.46 1.59; Zn 2.69 -0.84 -1.06; O -0.24 -2.98 -0.39; O 2.34 -1.79 0.66; O -2.76 0.23 -1.62; O -2.51 1.48 1.38; O 1.75 -0.03 2.85"}, "cell's_gap_eV": {"r²SCAN": 1.36, "HSE06": 2.53, "DD-PBE0": 3.64, "HISS": 3.42, "HSE06, relaxed": 2.61}, "calculated_static_permittivity_in_the_correction": 11.0, "charges": [{"charge": "+1", "starting_structures": "25", "it_is": "a chloride ion", "its_anions": [{"atom": "Cl", "its_metals_(and_how_many_O_each_has)": "Ga at 2.25 Å (3 O), In at 2.56 Å (5 O)", "Bader_charge_e": -0.63}], "from_the_chosen_site_Å": 0.64, "film's_change": {"furthest_move": "Ga by 0.64 Å", "move_over_0.5_Å": "1 Ga", "bonds_made": "1 Ga–O"}, "atoms_within_3.5_Å_xyz": "Cl 0.00 0.00 0.00; Ga 1.21 -1.86 0.33; In -0.23 0.28 -2.54; O 0.36 -2.00 1.95; Ga 1.69 2.27 -0.56; O -2.13 1.69 1.00; O 0.61 2.14 -2.02; O 0.99 2.62 1.14; O -2.28 0.37 -2.09; O 1.57 -1.09 -2.52; O 0.38 -3.06 -0.76; Ga -0.83 2.95 1.26; Zn -2.66 1.89 -0.85; O 2.98 -1.63 0.22; O 2.30 0.00 2.51; O 3.22 1.16 -0.58", "its_own_atoms'_wavenumbers_cm⁻¹": [320, 231, 123], "formation_energy_eV": {"r²SCAN": 1.33, "HSE06": 1.63, "DD-PBE0": 2.05, "HISS": 1.99, "HSE06, relaxed": 1.67}, "of_which_the_images'_correction_in_r²SCAN_eV": 0.11, "to_add_for_a_free_energy_eV": {"against": "1 bar of Cl₂ and 0.2 bar of O₂", "250 °C": -0.08}}, {"charge": "−1", "starting_structures": "57, of which 24 shared their charge with a band, or had no bond to hold it", "it_is": "a chloride ion, with two electrons trapped near it", "its_anions": [{"atom": "Cl", "its_metals_(and_how_many_O_each_has)": "Zn at 2.28 Å (4 O), In at 2.53 Å (4 O), Zn at 2.65 Å (4 O), In at 2.86 Å (3 O)", "Bader_charge_e": -0.67}], "trapped_electrons": {"of_the_highest_filled_level": "Ga with 3 O has 20% (and gains 0.63 e), In with 3 O has 19% (and gains 0.58 e)", "closest_of_those_metals": "Ga–In at 2.70 Å, against 3.40 in the perfect film"}, "from_the_chosen_site_Å": 3.44, "film's_change": {"furthest_move": "Ga by 1.00 Å", "move_over_0.5_Å": "2 Ga, 6 O and 1 In", "bonds_broken": "4 In–O and 3 Ga–O", "bonds_made": "1 In–O, 2 Ga–O and 1 Zn–O"}, "atoms_within_3.5_Å_xyz": "Cl 0.00 0.00 0.00; Zn 0.86 -2.05 0.49; In -1.97 1.11 -1.13; Zn -1.92 -0.43 1.77; O -0.30 -1.62 2.22; Ga 0.45 -0.60 -2.70; O -0.35 2.53 -1.16; In 1.75 2.05 -0.94; O -2.91 -0.43 0.04; O 1.40 -1.96 -1.73; O 2.67 -1.21 0.53; O -1.98 1.58 1.83; O -1.29 0.12 -2.88; Ga 2.99 0.61 0.98; O 1.69 0.75 -2.63; O 2.10 0.55 2.69", "its_own_atoms'_wavenumbers_cm⁻¹": [334, 225, 142], "trapped_electrons'_Kohn–Sham_level_from_the_conduction_edge_eV": {"r²SCAN": -0.69, "HSE06": -1.36, "DD-PBE0": -2.35, "HISS": -1.93, "HSE06, relaxed": -1.42}, "formation_energy_eV": {"r²SCAN": 2.7, "HSE06": 2.51, "DD-PBE0": 2.04, "HISS": 2.24, "HSE06, relaxed": 2.49}, "of_which_the_images'_correction_in_r²SCAN_eV": 0.15, "to_add_for_a_free_energy_eV": {"against": "1 bar of Cl₂ and 0.2 bar of O₂"}}], "between_the_charges'_forms_in_r²SCAN_Å": {"+1 and −1": 3.1}, "levels_from_the_conduction_edge_eV": {"(+1/−1)": {"r²SCAN": 0.68, "HSE06": 0.44, "DD-PBE0": 0.0, "HISS": 0.13, "HSE06, relaxed": 0.41}}, "stablest_of_these_charges_at_the_conduction_edge,_before_any_hop": {"r²SCAN": "+1", "HSE06": "+1", "DD-PBE0": "−1", "HISS": "+1", "HSE06, relaxed": "+1"}, "those_methods_agree_on_it": false, "formation_energy_of_this_site's_bare_vacancy,_before_any_settling_elsewhere,_by_charge_eV": {"+2": {"r²SCAN": 2.84, "HSE06": 3.03, "DD-PBE0": 3.98, "HISS": 3.95, "HSE06, relaxed": 3.08}, "0": {"r²SCAN": 3.54, "HSE06": 3.33, "DD-PBE0": 3.42, "HISS": 3.75, "HSE06, relaxed": 3.31}}, "energy_of_filling_it_from_½Cl₂,_with_electrons_at_the_conduction_edge_eV": {"from charge 0 to +1": {"r²SCAN": -2.21, "HSE06": -1.7, "DD-PBE0": -1.37, "HISS": -1.76, "HSE06, relaxed": -1.64}, "from charge +2 to +1": {"r²SCAN": -1.51, "HSE06": -1.41, "DD-PBE0": -1.93, "HISS": -1.97, "HSE06, relaxed": -1.41}}, "if_it_parts_into_that_vacancy_and_a_distant_ion": {"added_ions_compared_in_this_cell": 1, "formation_energy_of_the_lowest_at_−1_eV": {"r²SCAN": -1.46, "HSE06": -1.45, "DD-PBE0": -1.98, "HISS": -2.04, "HSE06, relaxed": -1.48}, "its_sum_with_the_neutral_vacancy's_eV": {"r²SCAN": 2.08, "HSE06": 1.88, "DD-PBE0": 1.44, "HISS": 1.71, "HSE06, relaxed": 1.83}, "that_sum_over_the_searched_form_at_−1_eV": {"r²SCAN": -0.62, "HSE06": -0.63, "DD-PBE0": -0.6, "HISS": -0.53, "HSE06, relaxed": -0.65}, "level_(+1/−1)_with_that_sum,_from_the_conduction_edge_eV": {"r²SCAN": 0.37, "HSE06": 0.13, "DD-PBE0": -0.3, "HISS": -0.14, "HSE06, relaxed": 0.08}}, "notes": ["At charge −1 the ion lies 3.4 Å from its site, so that form may be better seen as an added ion near a neutral vacancy.", "In r²SCAN, HSE06, HISS and relaxed HSE06 it's a shallow donor here, unless the ion can leave its site behind, and this form at −1 is at most metastable."], "note_on_the_runs": "A run of rough relaxations has up to four, with the time of all and the steps of the longest.", "run_times": ["rough r²SCAN relaxations of a search, in our DFT code, 33 runs (168 atoms): 115 to 1,762 s each on 4 vCPUs (AMD EPYC, Intel Xeon).", "relaxations with a learned potential, and not DFT (168 atoms): 6 s on one shared H100.", "r²SCAN relaxation and single point, in our DFT code, 3 runs (168 atoms): 494 to 679 s each on 8 vCPUs (Intel Xeon).", "single points in HSE06, DD-PBE0, HISS, with the search for lower states, in our DFT code, 2 runs (168 atoms): 48 to 50 s each on one H100.", "HSE06 relaxation and single point, in our DFT code, 2 runs (168 atoms): 27 to 34 s each on one H100.", "r²SCAN force constants by finite differences, in our DFT code, 3 runs (168 atoms): 184 to 247 s each on 8 vCPUs (AMD EPYC).", "the molecule Cl₂ in each method, with its modes, in our DFT code (2 atoms): 701 s on 8 vCPUs (Intel Xeon).", "the molecule O₂ in each method, in our DFT code (2 atoms): 229 s on 8 vCPUs (AMD EPYC).", "rough r²SCAN relaxations of a search, in our DFT code (168 atoms): 42 s on 8 vCPUs (AMD EPYC).", "r²SCAN relaxation and single point, in our DFT code (168 atoms): 12 s on one H200.", "single points in HSE06, DD-PBE0, HISS, with the search for lower states, in our DFT code (168 atoms): 39 s on one H200.", "HSE06 relaxation and single point, in our DFT code (168 atoms): 20 s on one H200.", "single points in r²SCAN, HSE06, DD-PBE0, HISS, with the search for lower states, in our DFT code (168 atoms): 120 s on one H200.", "single points in HSE06, with the search for lower states, in our DFT code (168 atoms): 39 s on one H200."]}